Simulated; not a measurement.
{"material": "amorphous Hf₀.₉Al₀.₁O₁.₁₉N₀.₅₁ on Ga₂AsP", "family": "amorphous insulators on silicon, germanium and other cubic channels", "design": {"channel": "Ga2AsP", "host": "Hf", "guest": "Al", "share": 0.1, "nitrogen": 0.3}, "what": "one periodic stack of amorphous Hf₀.₉Al₀.₁O₁.₁₉N₀.₅₁ and Ga₂AsP(001), with two interfaces", "formula": "Al5Ga48Hf42As20N27O63P20", "method": "A stack is periodic, with two abrupt interfaces on Ga₂AsP(001), and has no native oxide, interlayer, hydrogen or fixed charge. Both of the channel's faces end in Ga. The insulator has just enough extra anions to take the electrons of the faces' cut bonds. The channel is an unstrained, ordered cell of eight atoms, and not a random alloy. The insulator was melted and quenched between the faces by the learned potential PET-MAD, with every mass set to 25 u, under restraints that keep the channel whole, its back bonds free of anions, the anions apart and the film unpolarised. Then r²SCAN relaxed it for up to about eight steps at one k-point, with the channel's inner planes held, and lined up the two sides by the potentials at their atoms. The insulator's edges are medians over 6 cells of the glass alone, which PET-MAD quenched and r²SCAN relaxed. They are from PBE0 with 1/ε∞ of exact exchange, in one snapshot of PET-MAD's zero-point and 300 K vibrations. The channel's edges are HSE06's at r²SCAN's lattice, with the valence edge raised as spin–orbit coupling raises r²SCAN's. The code is our DFT code, but for the channel's lattice and spin–orbit shift and the glass's ε∞, which are VASP's.", "check_against_measurements": {"summary": "This method failed its check, against internal photoemission from one group on 12 channels and photoemission from seven groups on silicon. Between channels, a change in the insulator's conduction edge over the channel's valence edge was 0.68 eV off (root mean square), where 0.5 was allowed and predicting no change gives 0.70. A change of insulator was 0.69 eV off for electrons, against 0.64, and 0.87 for holes, against 0.92. Without silica, both were about twice as far off as predicting no change. Against internal photoemission, the conduction edges of insulators other than silica lay 0.5 eV too low on silicon, on average, and 0.5 eV too high on germanium. Barriers for holes were 0.7 eV too high on average, and Al₂O₃'s and HfO₂'s on silicon 0.9 to 2.3 eV too high. Nine of the alloy channels weren't compared, SiGe among them. The channel's gap, which the barrier for electrons subtracts, is unchecked, as are the density, the permittivity and the bonds.", "properties": {}}, "caveats": ["The potential feels no long-range field, and it sets where the ions near the interface end up, and so the interface's dipole. Melting eight pairs again in r²SCAN moved their mean barriers by up to 0.7 eV, and the standard errors leave that out.", "A stack has a gap if r²SCAN gives it over 0.3 eV at its one k-point. The others are averaged in, and the mean is unsound if they are the majority.", "By our own rule, a cell is partly crystallised if its cations' strongest Bragg peak is over half a perfect crystal's. Glassy ones have 0.15 to 0.4 of it, and some lie between.", "The hybrid's gaps of these glasses can miss those of real films by about 2 eV either way. Silica's is 9.9 eV against a measured 8.9 (Afanas'ev and Stesmans, 2000)."], "this_stack": {"electron_barrier_ev": 1.098, "hole_barrier_ev": 1.468, "r2scan_gap_at_one_k_point_ev": 1.592}, "mean_of_all_stacks": {"electron_barrier_ev": 0.933, "hole_barrier_ev": 1.633, "percent_with_a_gap": 90.0}, "partly_crystallised": false, "strongest_bragg_peak_of_the_cations": 0.218, "mean_atom_of_the_channel_faces": {"bonds_to_insulator_anions": 1.875, "bonds_to_insulator_cations": 0.125, "bonds_along_the_face": 0.0, "share_with_under_four_bonds": 0.188}, "largest_force_left_ev_angstrom": 0.085, "quench_ps": 13.8, "structure_from_learned_potential": {"lattice_angstrom": [[11.115, 0.0, 0.0], [0.0, 11.115, 0.0], [0.0, 0.0, 30.162]], "sites_fractional": [["Ga", 0.9555, 0.9796, 0.4648], ["Ga", 0.2363, 0.2609, 0.4744], ["Ga", 0.9658, 0.4466, 0.4533], ["Ga", 0.2159, 0.792, 0.4829], ["Ga", 0.4843, 0.9427, 0.4585], ["Ga", 0.7541, 0.2689, 0.4568], ["Ga", 0.5397, 0.5463, 0.4573], ["Ga", 0.7369, 0.7401, 0.4592], ["P", 0.1303, 0.3652, 0.4161], ["As", 0.371, 0.1178, 0.4246], ["P", 0.1112, 0.8785, 0.4224], ["As", 0.3614, 0.6339, 0.4225], ["P", 0.62, 0.3828, 0.4149], ["As", 0.8631, 0.1206, 0.4123], ["P", 0.6198, 0.8586, 0.4095], ["As", 0.8794, 0.6196, 0.4167], ["Ga", 0.0025, 0.2429, 0.3688], ["Ga", 0.2417, 0.9995, 0.3727], ["Ga", 0.0066, 0.7475, 0.3705], ["Ga", 0.2527, 0.5016, 0.3716], ["Ga", 0.4989, 0.2464, 0.3713], ["Ga", 0.7394, 0.996, 0.3669], ["Ga", 0.4901, 0.7353, 0.3681], ["Ga", 0.7458, 0.5015, 0.3681], ["P", 0.125, 0.125, 0.3224], ["As", 0.375, 0.375, 0.3224], ["P", 0.125, 0.625, 0.3224], ["As", 0.375, 0.875, 0.3224], ["P", 0.625, 0.125, 0.3224], ["As", 0.875, 0.375, 0.3224], ["P", 0.625, 0.625, 0.3224], ["As", 0.875, 0.875, 0.3224], ["Ga", 0.0044, 0.0, 0.2764], ["Ga", 0.2456, 0.25, 0.2764], ["Ga", 0.0044, 0.5, 0.2764], ["Ga", 0.2456, 0.75, 0.2764], ["Ga", 0.5044, 0.0, 0.2764], ["Ga", 0.7456, 0.25, 0.2764], ["Ga", 0.5044, 0.5, 0.2764], ["Ga", 0.7456, 0.75, 0.2764], ["P", 0.125, 0.375, 0.2303], ["As", 0.375, 0.125, 0.2303], ["P", 0.125, 0.875, 0.2303], ["As", 0.375, 0.625, 0.2303], ["P", 0.625, 0.375, 0.2303], ["As", 0.875, 0.125, 0.2303], ["P", 0.625, 0.875, 0.2303], ["As", 0.875, 0.625, 0.2303], ["Ga", 0.0044, 0.25, 0.1843], ["Ga", 0.2456, 0.0, 0.1843], ["Ga", 0.0044, 0.75, 0.1843], ["Ga", 0.2456, 0.5, 0.1843], ["Ga", 0.5044, 0.25, 0.1843], ["Ga", 0.7456, 0.0, 0.1843], ["Ga", 0.5044, 0.75, 0.1843], ["Ga", 0.7456, 0.5, 0.1843], ["P", 0.125, 0.125, 0.1382], ["As", 0.375, 0.375, 0.1382], ["P", 0.125, 0.625, 0.1382], ["As", 0.375, 0.875, 0.1382], ["P", 0.625, 0.125, 0.1382], ["As", 0.875, 0.375, 0.1382], ["P", 0.625, 0.625, 0.1382], ["As", 0.875, 0.875, 0.1382], ["Ga", 0.0048, 0.9998, 0.0916], ["Ga", 0.2483, 0.2468, 0.0929], ["Ga", 0.0072, 0.5044, 0.0915], ["Ga", 0.2536, 0.7479, 0.089], ["Ga", 0.5088, 0.9915, 0.0913], ["Ga", 0.747, 0.247, 0.0957], ["Ga", 0.5021, 0.5063, 0.0916], ["Ga", 0.7518, 0.7431, 0.0906], ["P", 0.1259, 0.3722, 0.048], ["As", 0.384, 0.1217, 0.0456], ["P", 0.1329, 0.8827, 0.045], ["As", 0.3894, 0.6317, 0.0393], ["P", 0.639, 0.3813, 0.052], ["As", 0.8689, 0.1269, 0.0482], ["P", 0.6369, 0.8713, 0.0422], ["As", 0.8918, 0.6356, 0.0394], ["Ga", 0.9874, 0.2624, 0.0031], ["Ga", 0.2226, 0.0409, 0.0012], ["Ga", 0.0176, 0.7796, 0.9906], ["Ga", 0.274, 0.464, 0.0051], ["Ga", 0.5284, 0.2473, 0.0086], ["Ga", 0.7767, 0.9829, 0.9984], ["Ga", 0.5376, 0.7671, 0.9846], ["Ga", 0.7992, 0.4589, 0.0101], ["Hf", 0.4821, 0.1865, 0.5215], ["O", 0.7034, 0.1459, 0.6528], ["Hf", 0.2847, 0.6594, 0.928], ["O", 0.4781, 0.5635, 0.8301], ["Hf", 0.897, 0.9681, 0.8169], ["O", 0.7096, 0.3817, 0.6744], ["O", 0.5474, 0.9831, 0.5168], ["N", 0.1314, 0.2386, 0.5287], ["O", 0.5319, 0.2258, 0.5828], ["Hf", 0.6075, 0.594, 0.7763], ["N", 0.3453, 0.0906, 0.5532], ["O", 0.7648, 0.5464, 0.738], ["O", 0.2334, 0.0175, 0.9363], ["O", 0.2572, 0.4026, 0.8131], ["O", 0.7757, 0.1479, 0.5715], ["O", 0.5809, 0.5026, 0.5934], ["O", 0.3991, 0.8134, 0.9554], ["N", 0.942, 0.055, 0.5207], ["O", 0.6773, 0.1739, 0.8719], ["N", 0.2813, 0.772, 0.6926], ["O", 0.5473, 0.739, 0.574], ["Hf", 0.2186, 0.4228, 0.8813], ["Hf", 0.1776, 0.8318, 0.7464], ["Hf", 0.0893, 0.7548, 0.8775], ["N", 0.7468, 0.9231, 0.6713], ["Hf", 0.279, 0.3281, 0.6883], ["O", 0.4612, 0.5859, 0.9249], ["Hf", 0.1046, 0.1169, 0.666], ["N", 0.1189, 0.7349, 0.9437], ["N", 0.868, 0.3527, 0.9707], ["O", 0.6479, 0.4575, 0.9149], ["Hf", 0.8919, 0.6735, 0.7599], ["O", 0.6645, 0.2054, 0.7437], ["N", 0.4882, 0.4853, 0.7428], ["O", 0.4665, 0.2599, 0.669], ["O", 0.6541, 0.7399, 0.9358], ["O", 0.4914, 0.9683, 0.6098], ["O", 0.5436, 0.0261, 0.7815], ["O", 0.2768, 0.2769, 0.6196], ["O", 0.5072, 0.7358, 0.6636], ["N", 0.2523, 0.4776, 0.9438], ["O", 0.9391, 0.53, 0.6512], ["O", 0.0477, 0.4315, 0.8504], ["N", 0.308, 0.9071, 0.7788], ["O", 0.9185, 0.1615, 0.9158], ["Hf", 0.1352, 0.5206, 0.7898], ["Hf", 0.6577, 0.0446, 0.7138], ["N", 0.6523, 0.623, 0.4942], ["O", 0.9284, 0.0915, 0.6838], ["Hf", 0.8829, 0.5365, 0.8609], ["N", 0.583, 0.2334, 0.9497], ["O", 0.6597, 0.1728, 0.4949], ["Al", 0.1637, 0.6156, 0.5639], ["O", 0.2741, 0.1416, 0.703], ["Hf", 0.1493, 0.063, 0.5579], ["Hf", 0.6244, 0.8463, 0.6278], ["Hf", 0.1869, 0.8395, 0.6383], ["O", 0.0954, 0.6989, 0.6083], ["Hf", 0.0257, 0.0247, 0.9312], ["Hf", 0.7556, 0.2466, 0.8043], ["O", 0.7296, 0.7421, 0.7751], ["Hf", 0.4389, 0.3805, 0.8069], ["O", 0.4848, 0.9779, 0.7021], ["Hf", 0.4349, 0.6158, 0.6121], ["O", 0.9262, 0.7384, 0.6995], ["O", 0.4515, 0.0352, 0.9016], ["O", 0.3074, 0.5402, 0.5726], ["O", 0.4208, 0.2626, 0.7557], ["Hf", 0.3483, 0.5975, 0.7213], ["Hf", 0.6905, 0.2942, 0.613], ["Hf", 0.7488, 0.3009, 0.9186], ["Hf", 0.7451, 0.0157, 0.5234], ["N", 0.2296, 0.6683, 0.7747], ["N", 0.9121, 0.9089, 0.9671], ["Al", 0.5994, 0.0934, 0.9137], ["N", 0.3947, 0.3245, 0.878], ["O", 0.1565, 0.6619, 0.5101], ["Hf", 0.3912, 0.9027, 0.554], ["Hf", 0.8041, 0.8448, 0.911], ["N", 0.4845, 0.7324, 0.7587], ["Hf", 0.5675, 0.3346, 0.7154], ["O", 0.6203, 0.372, 0.8031], ["O", 0.9902, 0.8503, 0.772], ["O", 0.7353, 0.7024, 0.6231], ["N", 0.992, 0.9155, 0.8771], ["N", 0.2725, 0.8243, 0.8749], ["O", 0.8907, 0.6776, 0.9021], ["Hf", 0.9847, 0.2521, 0.8623], ["Hf", 0.3765, 0.0721, 0.7597], ["O", 0.1034, 0.9459, 0.6997], ["Hf", 0.396, 0.1223, 0.6215], ["O", 0.8607, 0.3251, 0.7589], ["O", 0.9683, 0.888, 0.6325], ["Hf", 0.907, 0.9235, 0.7096], ["N", 0.9219, 0.1445, 0.8172], ["N", 0.749, 0.9102, 0.8523], ["N", 0.8315, 0.3562, 0.861], ["O", 0.8116, 0.8774, 0.4843], ["O", 0.4112, 0.3658, 0.9933], ["O", 0.1564, 0.2345, 0.8897], ["Hf", 0.5928, 0.6334, 0.8836], ["Al", 0.44, 0.8243, 0.7085], ["Hf", 0.2482, 0.3602, 0.5618], ["O", 0.8762, 0.6086, 0.5705], ["O", 0.089, 0.1355, 0.9838], ["O", 0.3112, 0.1329, 0.818], ["O", 0.2302, 0.4597, 0.732], ["N", 0.2199, 0.6044, 0.8654], ["O", 0.0907, 0.4687, 0.5708], ["Al", 0.9442, 0.4779, 0.5947], ["O", 0.7223, 0.5873, 0.8379], ["Hf", 0.8735, 0.4265, 0.7069], ["O", 0.3229, 0.7727, 0.598], ["Hf", 0.8431, 0.0406, 0.6224], ["Hf", 0.4744, 0.399, 0.9323], ["Hf", 0.3558, 0.7409, 0.8202], ["Hf", 0.9141, 0.7086, 0.6305], ["Hf", 0.3184, 0.1571, 0.8792], ["O", 0.1992, 0.9032, 0.5346], ["O", 0.3822, 0.8374, 0.4899], ["O", 0.5302, 0.7825, 0.8495], ["N", 0.226, 0.0172, 0.6227], ["Hf", 0.9359, 0.2399, 0.5414], ["O", 0.7423, 0.9231, 0.5806], ["N", 0.7789, 0.9755, 0.7596], ["O", 0.9963, 0.5257, 0.7453], ["Hf", 0.6327, 0.8796, 0.8019], ["N", 0.3663, 0.3266, 0.5101], ["O", 0.0156, 0.1293, 0.6039], ["O", 0.1037, 0.2929, 0.6822], ["Al", 0.3483, 0.9158, 0.9155], ["O", 0.3601, 0.5107, 0.6613], ["O", 0.6946, 0.99, 0.9428], ["N", 0.8822, 0.3423, 0.4887], ["N", 0.8507, 0.35, 0.5906], ["Hf", 0.6873, 0.6171, 0.5617], ["O", 0.9857, 0.6429, 0.82]]}, "structure_after_r2scan": {"lattice_angstrom": [[11.115, 0.0, 0.0], [0.0, 11.115, 0.0], [0.0, 0.0, 30.162]], "sites_fractional": [["Ga", 0.9524, 0.9838, 0.4642], ["Ga", 0.2361, 0.2683, 0.4721], ["Ga", 0.9665, 0.4539, 0.4519], ["Ga", 0.2138, 0.7987, 0.482], ["Ga", 0.4814, 0.9483, 0.4577], ["Ga", 0.7528, 0.2721, 0.4542], ["Ga", 0.5374, 0.5493, 0.4579], ["Ga", 0.7335, 0.7465, 0.4591], ["P", 0.1299, 0.3713, 0.4143], ["As", 0.3674, 0.1209, 0.4233], ["P", 0.1079, 0.8817, 0.4212], ["As", 0.3612, 0.6367, 0.4219], ["P", 0.6181, 0.3875, 0.4139], ["As", 0.8636, 0.1235, 0.4108], ["P", 0.6175, 0.8626, 0.4088], ["As", 0.8766, 0.6257, 0.4163], ["Ga", 0.0043, 0.2451, 0.3687], ["Ga", 0.2398, 0.9993, 0.3725], ["Ga", 0.0068, 0.749, 0.3703], ["Ga", 0.2534, 0.5045, 0.371], ["Ga", 0.4987, 0.2473, 0.3716], ["Ga", 0.7396, 0.9966, 0.3668], ["Ga", 0.4909, 0.7363, 0.3681], ["Ga", 0.7461, 0.5033, 0.368], ["P", 0.125, 0.125, 0.3224], ["As", 0.375, 0.375, 0.3224], ["P", 0.125, 0.625, 0.3224], ["As", 0.375, 0.875, 0.3224], ["P", 0.625, 0.125, 0.3224], ["As", 0.875, 0.375, 0.3224], ["P", 0.625, 0.625, 0.3224], ["As", 0.875, 0.875, 0.3224], ["Ga", 0.0044, 0.0, 0.2764], ["Ga", 0.2456, 0.25, 0.2764], ["Ga", 0.0044, 0.5, 0.2764], ["Ga", 0.2456, 0.75, 0.2764], ["Ga", 0.5044, 0.0, 0.2764], ["Ga", 0.7456, 0.25, 0.2764], ["Ga", 0.5044, 0.5, 0.2764], ["Ga", 0.7456, 0.75, 0.2764], ["P", 0.125, 0.375, 0.2303], ["As", 0.375, 0.125, 0.2303], ["P", 0.125, 0.875, 0.2303], ["As", 0.375, 0.625, 0.2303], ["P", 0.625, 0.375, 0.2303], ["As", 0.875, 0.125, 0.2303], ["P", 0.625, 0.875, 0.2303], ["As", 0.875, 0.625, 0.2303], ["Ga", 0.0044, 0.25, 0.1843], ["Ga", 0.2456, 0.0, 0.1843], ["Ga", 0.0044, 0.75, 0.1843], ["Ga", 0.2456, 0.5, 0.1843], ["Ga", 0.5044, 0.25, 0.1843], ["Ga", 0.7456, 0.0, 0.1843], ["Ga", 0.5044, 0.75, 0.1843], ["Ga", 0.7456, 0.5, 0.1843], ["P", 0.125, 0.125, 0.1382], ["As", 0.375, 0.375, 0.1382], ["P", 0.125, 0.625, 0.1382], ["As", 0.375, 0.875, 0.1382], ["P", 0.625, 0.125, 0.1382], ["As", 0.875, 0.375, 0.1382], ["P", 0.625, 0.625, 0.1382], ["As", 0.875, 0.875, 0.1382], ["Ga", 0.0032, 0.0003, 0.0914], ["Ga", 0.2469, 0.2478, 0.0926], ["Ga", 0.0051, 0.5063, 0.0912], ["Ga", 0.2496, 0.7513, 0.0887], ["Ga", 0.5075, 0.9944, 0.0914], ["Ga", 0.7459, 0.2481, 0.0953], ["Ga", 0.5018, 0.507, 0.0917], ["Ga", 0.7496, 0.7448, 0.09], ["P", 0.1227, 0.3735, 0.0478], ["As", 0.3797, 0.1222, 0.0446], ["P", 0.1261, 0.8826, 0.0427], ["As", 0.3853, 0.6326, 0.0396], ["P", 0.6371, 0.3827, 0.0515], ["As", 0.8694, 0.1293, 0.0474], ["P", 0.6325, 0.8742, 0.043], ["As", 0.8902, 0.6385, 0.0377], ["Ga", 0.9846, 0.267, 0.0014], ["Ga", 0.2147, 0.0432, 0.0006], ["Ga", 0.0125, 0.7816, 0.9851], ["Ga", 0.2687, 0.4669, 0.0046], ["Ga", 0.5217, 0.2536, 0.0082], ["Ga", 0.7736, 0.9853, 0.9993], ["Ga", 0.5186, 0.7707, 0.9881], ["Ga", 0.7954, 0.4615, 0.008], ["Hf", 0.4783, 0.194, 0.519], ["O", 0.7091, 0.157, 0.651], ["Hf", 0.2824, 0.6633, 0.9279], ["O", 0.4838, 0.5657, 0.8296], ["Hf", 0.9058, 0.9824, 0.8177], ["O", 0.7114, 0.3984, 0.6707], ["O", 0.5446, 0.9897, 0.515], ["N", 0.1289, 0.2489, 0.5249], ["O", 0.5333, 0.2321, 0.5785], ["Hf", 0.6048, 0.6144, 0.7752], ["N", 0.3411, 0.0998, 0.55], ["O", 0.7603, 0.5679, 0.7354], ["O", 0.2207, 0.0103, 0.938], ["O", 0.2524, 0.411, 0.8113], ["O", 0.7774, 0.1577, 0.5689], ["O", 0.5729, 0.5135, 0.5918], ["O", 0.3815, 0.8202, 0.9584], ["N", 0.9422, 0.0621, 0.5197], ["O", 0.6737, 0.1736, 0.8727], ["N", 0.2815, 0.7915, 0.6937], ["O", 0.5446, 0.7495, 0.5735], ["Hf", 0.2161, 0.4272, 0.8806], ["Hf", 0.1796, 0.8602, 0.7475], ["Hf", 0.1062, 0.7753, 0.8694], ["N", 0.7484, 0.9326, 0.6707], ["Hf", 0.2811, 0.3487, 0.6853], ["O", 0.4612, 0.5947, 0.9216], ["Hf", 0.1065, 0.128, 0.6624], ["N", 0.1023, 0.7345, 0.9346], ["N", 0.8668, 0.3569, 0.9685], ["O", 0.6481, 0.4608, 0.9141], ["Hf", 0.8911, 0.689, 0.762], ["O", 0.6383, 0.2201, 0.7394], ["N", 0.4907, 0.5026, 0.7418], ["O", 0.4793, 0.2817, 0.6595], ["O", 0.6272, 0.7563, 0.9394], ["O", 0.4864, 0.9799, 0.6079], ["O", 0.547, 0.027, 0.7758], ["O", 0.2755, 0.2932, 0.6151], ["O", 0.5044, 0.7456, 0.6631], ["N", 0.2446, 0.4857, 0.9434], ["O", 0.9362, 0.5377, 0.6501], ["O", 0.0455, 0.4444, 0.8515], ["N", 0.2793, 0.9809, 0.7739], ["O", 0.92, 0.1676, 0.9129], ["Hf", 0.1383, 0.5374, 0.7905], ["Hf", 0.6605, 0.0565, 0.7127], ["N", 0.6504, 0.6291, 0.494], ["O", 0.9306, 0.1007, 0.6812], ["Hf", 0.8762, 0.5416, 0.8609], ["N", 0.5785, 0.243, 0.9493], ["O", 0.6567, 0.1765, 0.4915], ["Al", 0.1572, 0.6255, 0.5632], ["O", 0.2943, 0.1505, 0.6864], ["Hf", 0.144, 0.0719, 0.5543], ["Hf", 0.6208, 0.8592, 0.6274], ["Hf", 0.1818, 0.8505, 0.638], ["O", 0.0922, 0.707, 0.6082], ["Hf", 0.0244, 0.0284, 0.9291], ["Hf", 0.7495, 0.2464, 0.7999], ["O", 0.7291, 0.7641, 0.7725], ["Hf", 0.4347, 0.3814, 0.8024], ["O", 0.4891, 0.9886, 0.698], ["Hf", 0.43, 0.6289, 0.6104], ["O", 0.9242, 0.748, 0.7001], ["O", 0.4442, 0.0449, 0.9015], ["O", 0.3019, 0.5519, 0.5713], ["O", 0.3919, 0.2965, 0.7403], ["Hf", 0.3461, 0.6164, 0.7209], ["Hf", 0.6852, 0.3017, 0.611], ["Hf", 0.7478, 0.3019, 0.9163], ["Hf", 0.7405, 0.0245, 0.5225], ["N", 0.2295, 0.693, 0.7777], ["N", 0.9029, 0.9103, 0.9631], ["Al", 0.5911, 0.1034, 0.9154], ["N", 0.3898, 0.3372, 0.8794], ["O", 0.1513, 0.6691, 0.5087], ["Hf", 0.3863, 0.9133, 0.5532], ["Hf", 0.7736, 0.8527, 0.9145], ["N", 0.4761, 0.7498, 0.7594], ["Hf", 0.5651, 0.3575, 0.7084], ["O", 0.6083, 0.3589, 0.8065], ["O", 0.9901, 0.8623, 0.7708], ["O", 0.7312, 0.714, 0.6229], ["N", 0.022, 0.9373, 0.8705], ["N", 0.289, 0.8278, 0.8733], ["O", 0.8079, 0.6681, 0.902], ["Hf", 0.984, 0.2599, 0.8598], ["Hf", 0.3895, 0.0998, 0.7493], ["O", 0.1011, 0.9553, 0.6964], ["Hf", 0.3905, 0.1355, 0.6203], ["O", 0.8401, 0.3309, 0.7535], ["O", 0.9666, 0.8968, 0.63], ["Hf", 0.9071, 0.9365, 0.709], ["N", 0.9227, 0.159, 0.8135], ["N", 0.7587, 0.9233, 0.8535], ["N", 0.8276, 0.3612, 0.8583], ["O", 0.8082, 0.8863, 0.4827], ["O", 0.4065, 0.3729, 0.9928], ["O", 0.1647, 0.2315, 0.8775], ["Hf", 0.6122, 0.6324, 0.8859], ["Al", 0.4411, 0.8377, 0.7069], ["Hf", 0.2452, 0.3742, 0.5582], ["O", 0.8736, 0.6234, 0.5701], ["O", 0.0871, 0.1437, 0.981], ["O", 0.3906, 0.1902, 0.8107], ["O", 0.2238, 0.4855, 0.7304], ["N", 0.2371, 0.6073, 0.8632], ["O", 0.0839, 0.4781, 0.5685], ["Al", 0.9381, 0.4897, 0.593], ["O", 0.7275, 0.5833, 0.8291], ["Hf", 0.8659, 0.4476, 0.7064], ["O", 0.3181, 0.7826, 0.5971], ["Hf", 0.8442, 0.0507, 0.6205], ["Hf", 0.4729, 0.4091, 0.9324], ["Hf", 0.3688, 0.7203, 0.825], ["Hf", 0.9098, 0.7197, 0.631], ["Hf", 0.3325, 0.1699, 0.8694], ["O", 0.1946, 0.9126, 0.5309], ["O", 0.3795, 0.8436, 0.4886], ["O", 0.5501, 0.7779, 0.8475], ["N", 0.2194, 0.0223, 0.6176], ["Hf", 0.9332, 0.2518, 0.5395], ["O", 0.7364, 0.9351, 0.58], ["N", 0.7837, 0.0009, 0.7599], ["O", 0.9878, 0.5362, 0.7505], ["Hf", 0.6379, 0.8942, 0.8033], ["N", 0.3661, 0.3377, 0.5065], ["O", 0.0141, 0.1444, 0.6018], ["O", 0.1104, 0.2995, 0.6836], ["Al", 0.3432, 0.9245, 0.917], ["O", 0.3582, 0.5242, 0.6612], ["O", 0.681, 0.9981, 0.9453], ["N", 0.8819, 0.3454, 0.4846], ["N", 0.8397, 0.3661, 0.5853], ["Hf", 0.684, 0.6257, 0.5623], ["O", 0.9857, 0.6625, 0.8251]]}, "definitions": "The barrier for holes is the channel's valence edge less the insulator's, and that for electrons is the insulator's conduction edge less the channel's. By our own rule, the glass's valence edge passes over one filled level for every 20 anions, which in oxides usually puts it 0.2 to 0.7 eV under the highest, and with nitrogen can put it further. Its conduction edge passes over up to as many empty levels that are spread over fewer than ten atoms.", "run_times": ["r²SCAN and HSE06 on the channel's crystal in our DFT code (8 atoms): 49 s on 16 vCPUs (AMD EPYC).", "melt, quench and vibrations of the glass with PET-MAD, 6 runs (105 atoms): 884 to 3,028 s each on 4 vCPUs (AMD EPYC, Intel Xeon).", "r²SCAN relaxation of the glass in our DFT code, 6 runs (105 atoms): 165 to 512 s each on 16 vCPUs (AMD EPYC, Intel Xeon).", "levels of the glass in our DFT code, once with HSE06 and twice with dielectric-dependent PBE0, 6 runs (105 atoms): 536 to 952 s each on 16 vCPUs (AMD EPYC, Intel Xeon).", "melt and quench of the insulator on the channel with PET-MAD, 10 runs (225 atoms): 1,006 to 1,425 s each on 16 vCPUs (AMD EPYC, Intel Xeon).", "r²SCAN relaxation of the stack in our DFT code, 10 runs (225 atoms): 273 to 801 s each on 16 vCPUs (AMD EPYC, Intel Xeon)."]}